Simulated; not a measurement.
{"formula": "Mg2HgTe3", "space_group": "Cc", "property": "surface energy and band edges", "of": {"face": "(1 1 0)", "terminations": ["Hg, with Te at 0.27 Å and Hg at 1.10 Å beneath it as cut", "Te, with Mg at 0.23 Å beneath it as cut"]}, "method": {"name": "r²SCAN+rVV10 on a slab", "program": "dft"}, "notes": ["The cut breaks 4.8 Hg–Te (2.83 to 2.84 Å) and 3.2 Mg–Te (2.78 to 2.79 Å) bonds per nm², for the two new faces together.", "The slab's two sides differ, so its energy and stress are their means, and any pair of numbers is in the order of the terminations.", "The slab is bare and stoichiometric. A learned potential (PET-OMat) chose its cut.", "The values leave out spin–orbit coupling.", "The remaining notes are on the crystal's structure and ground state.", "The gap in r²SCAN+rVV10 is typically 20 to 30% too narrow, by our tests.", "With spin–orbit coupling a gap in r²SCAN+rVV10 is usually too narrow, so it needn't be nearer the real one than the gap without."], "caution": "Some of these results are doubtful; see the notes after them.", "values": {"mean_surface_energy_J_per_m2": null, "ionisation_energy_eV": null, "electron_affinity_eV": null}, "structure": {"cell": {"a": 7.917, "b": 13.709, "c": 7.936, "beta": 109.59}, "sites": [["Mg", "4a", 0, 0.0827, 0], ["Mg", "4a", 0.0044, 0.2496, 0.5006], ["Hg", "4a", 0.0025, 0.4159, 0.9991], ["Te", "4a", 0.3739, 0.0854, 0.1207], ["Te", "4a", 0.3771, 0.253, 0.6286], ["Te", "4a", 0.3832, 0.4161, 0.128]], "relaxed_in": "r²SCAN+rVV10", "starting_structure": "a calculated one from the Alexandria database", "slab": {"atoms": 36, "thickness_A": 19.7, "surface_cell": {"a": 7.92, "b": 7.94, "gamma": 80.3}}}, "ground_state": {"method": "r²SCAN+rVV10", "program": "dft", "energy_above_hull_meV_per_atom": 12, "magnetic_order": "none"}, "notes_on_the_results": {"notes": ["As cut, the slab has an electric field inside, from a polar cut or from charge that passes between its sides, and it wasn't relaxed. Another termination of this face needn't have one. Such a field tilts a slab's levels, and makes its energy depend on its thickness. So its figures are unreliable, and none is given as a value."], "on_the_method": {"known_error": "None applies, since it gives no value."}}, "run_times": {"this_property": ["The learned potential PET-OMat, first guess at the structure, which DFT may not use (12 atoms): 11 s on 4 vCPUs (AMD EPYC).", "The learned potential PET-OMat, screening and relaxations of candidate slabs, 3 runs (at most 128 atoms): from 55 s (1 face) to 3.8 min (15 faces) on 16 vCPUs, summing to 6.1 min.", "r²SCAN+rVV10 relaxation in a fixed cell, 7 runs (cell with vacuum): from 31 s (24 atoms, 9 k-points, 4 steps) to 3.4 min (96 atoms, 3 k-points, 6 steps) on 16 vCPUs (AMD EPYC), summing to 11 min.", "r²SCAN+rVV10 single point, 15 runs: from 17 s (12 atoms, 96 k-points) to 2.4 min (36 atoms, 49 k-points, cell with vacuum) on 16 vCPUs (AMD EPYC), summing to 16 min.", "r²SCAN+rVV10 single point, 4 runs: from 20 s (12 atoms, 36 k-points) to 31 s (24 atoms, 4 k-points, cell with vacuum) on 4 vCPUs (AMD EPYC), summing to 94 s.", "r²SCAN+rVV10 single point with band energies, 3 runs (cell with vacuum): from 62 s (36 atoms, 9 k-points, bands at 20 k-points) to 4.8 min (96 atoms, 3 k-points, bands at 11 k-points) on 16 vCPUs (AMD EPYC), summing to 9.7 min.", "r²SCAN+rVV10 single point with band energies (12 atoms, 3×3×3 k-mesh, bands at 1 k-point): 15 s on 4 vCPUs (AMD EPYC).", "HSE06 single point with band energies (12 atoms, 3×3×3 k-mesh, bands at 4 k-points): 48 s on 16 vCPUs (AMD EPYC).", "HSE06 single point, 2 runs (24 atoms, cell with vacuum): 6.9 min (4 k-points) and 20 min (9 k-points) on 16 vCPUs (AMD EPYC).", "HSE06 single point (60 atoms, 2 k-points, cell with vacuum): 38 min on 32 vCPUs (Intel Xeon).", "Together these used 39 vCPU-hours.", "These runs were for 4 cuts of its faces together."]}}